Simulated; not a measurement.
{"title": "2 As (top layer) → As₂(g) + a dimer vacancy, at the two atoms of one dimer (bare As and bare As) on In₀.₅Ga₀.₅As(001)-c(4×4)β", "sort": "desorption of a group V dimer", "process": "epitaxy on In₀.₅Ga₀.₅As from the vapour, or its doping, pretreatment or contamination", "equation": "2 As (top layer) → As₂(g) + a dimer vacancy", "surface": "In₀.₅Ga₀.₅As(001)-c(4×4)β: blocks of three As dimers on a whole layer of As. It is clean. The site is the two atoms of one dimer (As and As), which are bare. That dimer is the middle one of its block.", "series": [{"series": "desorption of a group V dimer, as the crystal changes (reaction: 2 As (top layer) → As₂(g) + a dimer vacancy; face: (001)-c(4×4)β; cover of the other sites: none; at the two atoms of one dimer (bare As and bare As))", "what_changes": "the crystal", "here": "In₀.₅Ga₀.₅As"}, {"series": "desorption of a group V dimer, as the face changes (reaction: 2 As (top layer) → As₂(g) + a dimer vacancy; crystal: In₀.₅Ga₀.₅As; cover of the other sites: none; at the two atoms of one dimer (bare As and bare As))", "what_changes": "the face", "here": "(001)-c(4×4)β"}], "method": {"slab": "The slab has 8 atomic layers, and was built at the weighted mean of the r²SCAN+rVV10 lattice constants of GaAs and InAs. Its atoms are in one fixed random arrangement, apart from the site's, and other arrangements would give other values. Its lowest two layers are held, as is the underside's ending of H on three dangling bonds in four. The top's reconstruction and cover were chosen, and weren't tested against others. For this record DFT relaxed all but the 28 held atoms of the slab's 74 (Ga₁₂In₁₂As₃₈H₁₂), in a periodic cell of 11.73 by 11.73 Å at 90° (1.38 nm²) that is 25 Å high.", "dft": "Plane-wave PAW DFT in our DFT code, with a cutoff of 510 eV (around which the plane waves fade out), a 2×2 mesh of k-points shifted from Γ by 0.5 and 0.5 of a step, Gaussian smearing of 0.02 eV and a dipole correction. Each gas is one molecule in a box, at the same cutoff. Structures were converged on r²SCAN+rVV10's own forces, to 0.03 eV/Å unless a doubt says otherwise, by our optimiser, in which a learned potential only chooses the next point. Each energy is then a single point with a search for lower electronic states, magnetic ones included. The values in HSE06-D3(BJ), rev-vdW-DF2 and RPBE are such single points on r²SCAN+rVV10's structures, and not those methods' own minima or saddles. RPBE has no dispersion term, so can put a state that dispersion binds, as it does a large adsorbed molecule, far too high.", "search": "Paths were searched with the potential PET-MAD (PET-MAD-S 1.6, learned from r²SCAN without spin), with D3(BJ) added. From 1 choice of reacting atoms it relaxed 80 poses with the bonds half made, tried to climb from 1 of them to saddles, and drove the bonds from 10 other starts, and found 8 paths, repeats included. One of the lowest paths was then tried in DFT. A lower path, or another reaction altogether, may exist.", "zero_point_terms": "They are harmonic, from the vibrations of 16 atoms at and around the reacting bonds, with all the others held. Each is for r²SCAN+rVV10's own states, and needn't suit a method whose value is between others."}, "known_errors": ["This sort of step hasn't been checked against measurements. Where 17 of our saddles' energies from the gas were set against experiments, mostly for small molecules on silicon and metals, r²SCAN+rVV10 was off by 0.38 eV on average (70% of their mean size), and too low in 16. On the same structures the error was 0.30 eV (55%) in rev-vdW-DF2, 0.28 eV (51%) in RPBE.", "In 94 random steps of this kind, a second search with two to four times the tries found a path more than 0.1 eV lower, or one with no barrier, in 6, where barriers averaged 1.0 eV. Six slower ones hadn't ended, and neither search can find a mechanism that wasn't among its routes.", "On our structures, mostly of non-metals, VASP's single points repeated 133 of r²SCAN+rVV10's barriers to 0.008 eV on average (1% of their mean size), and 159 reaction energies to 0.012 eV (1%). A finer k-mesh moved such values by under 0.01 eV on average (under 1%), and by 0.17 eV at most.", "Energies are electronic ones, extrapolated to no smearing, with no zero-point, thermal or entropy terms and no spin–orbit coupling. They hold for this slab and coverage, and the slab's size wasn't varied for this case."], "doubts": ["The two atoms are the first to leave a perfect layer, and leave a vacancy in it. So these values needn't be those that are measured as a whole layer desorbs."], "reacting_bonds": {"site_and_mechanism": "the two atoms leave together", "bonds_to_break": ["As4–As10", "As4–As11", "As6–As14", "As6–As12"]}, "outcome": "No saddle was found. The atoms were dragged into the product's bonding, and fell out of it when they were let go. So as far as it was followed, the step needs only the rise to the products apart. The rest of the way to the gas wasn't calculated.", "values": [{"quantity": "rise with no saddle", "definition": "The energy of the products apart less that of the surface before the step. r²SCAN+rVV10 found no saddle on the way. The other methods didn't test for one.", "eV": {"r²SCAN+rVV10": 3.75, "HSE06-D3(BJ)": 4.27, "rev-vdW-DF2": 3.54, "RPBE": 2.88}, "agreement": "The slab's 3 methods with dispersion span 0.73 eV, or 19% of r²SCAN+rVV10's value.", "zero_point_term_to_add_eV": {"r²SCAN+rVV10": -0.04}}, {"quantity": "reaction energy", "definition": "The energy of the products apart less that of the surface before the step. It's negative where the step releases energy. The surface after is the lowest of 6 relaxed forms.", "eV": {"r²SCAN+rVV10": 3.75, "HSE06-D3(BJ)": 4.27, "rev-vdW-DF2": 3.54, "RPBE": 2.88}, "agreement": "The slab's 3 methods with dispersion agree on the sign, and span 0.73 eV, or 19% of r²SCAN+rVV10's value. RPBE, without dispersion, has the same sign as r²SCAN+rVV10.", "zero_point_term_to_add_eV": {"r²SCAN+rVV10": -0.04}}], "states": {"about": "All of these are r²SCAN+rVV10's, unless a key names another method. An atom's number is its place in the cell, and a bonded neighbour is any atom within about 1.3 times the sum of the covalent radii, which at a saddle can be a mere contact. Energies count from the surface before the step, with any arriving gas far away. Bader's charges are left out where their basins were doubtful, and on a slab with covalent bonds between like atoms, where their signs can mislead. Löwdin's are on another scale, and are too positive by the electrons that their orbitals miss, as their mean shows. A slab's gap and edges are those of the whole thin slab at its k-points, surface states and underside included, so they aren't the material's own. Those points omit Γ, so they can overstate even the slab's gap, and serve only to compare states. Where a molecule has no bound empty level, its LUMO is a state of its box. The dipole is the whole cell's, and is positive where its positive end is on top.", "in_order": [{"state": "the surface before the step", "is": "a minimum", "energy_eV": 0.0, "lengths_Å": {"As4–As10": 2.53, "As4–As11": 2.51, "As6–As14": 2.51, "As6–As12": 2.53}, "bonded_neighbours_Å": {"As4": "As11 2.51, As10 2.53, As6 2.58", "As6": "As14 2.51, As12 2.53, As4 2.58", "As10": "As2 2.53, As4 2.53, In20 2.60, Ga18 2.68", "As11": "As4 2.51, As5 2.52, In22 2.59, In19 2.76", "As12": "As6 2.53, As3 2.53, In20 2.61, Ga21 2.68", "As14": "As6 2.51, As1 2.52, In22 2.59, In16 2.76"}, "loewdin_charges_e": {"As4": 0.08, "As6": 0.08, "As10": 0.02, "As11": -0.01, "As12": 0.02, "As14": -0.01, "mean of all atoms": 0.03}, "gap_eV": {"r²SCAN+rVV10": 0.94, "HSE06-D3(BJ)": 1.36}, "band_edges_from_the_vacuum_eV": {"r²SCAN+rVV10": {"highest_filled": -5.28, "lowest_empty": -4.34}, "HSE06-D3(BJ)": {"highest_filled": -5.49, "lowest_empty": -4.13}}, "dipole_e_Å": -0.45}, {"state": "the path's start", "is": "a minimum", "energy_eV": 0.0, "lengths_Å": {"As4–As10": 2.53, "As4–As11": 2.51, "As6–As14": 2.51, "As6–As12": 2.53}}, {"state": "the path's end", "is": "no minimum, but the point to which the atoms were dragged", "energy_eV": 3.4, "lengths_Å": {"As4–As10": 4.38, "As4–As11": 3.79, "As6–As14": 3.59, "As6–As12": 4.0}, "other_bonds_since_the_reactants": "As2–In20 and As5–In22 formed"}, {"state": "the surface after the step", "is": "a minimum", "bonded_neighbours_Å": {"As10": "As2 2.33, Ga18 2.59, In20 2.79", "As11": "As5 2.33, In19 2.73, In22 2.77", "As12": "As3 2.49, Ga21 2.50, In20 2.63", "As14": "As1 2.47, In22 2.63, In16 2.66"}, "loewdin_charges_e": {"As10": -0.08, "As11": -0.12, "As12": -0.14, "As14": -0.16, "mean of all atoms": 0.03}, "gap_eV": {"r²SCAN+rVV10": 0.44, "HSE06-D3(BJ)": 0.8}, "band_edges_from_the_vacuum_eV": {"r²SCAN+rVV10": {"highest_filled": -5.27, "lowest_empty": -4.83}, "HSE06-D3(BJ)": {"highest_filled": -5.45, "lowest_empty": -4.65}}, "dipole_e_Å": -0.41, "other_bonds_since_the_reactants": "As2–In20 and As5–In22 formed"}, {"state": "the leaving gas", "is": "a molecule of As₂", "bonded_neighbours_Å": {"As4": "As6 2.09", "As6": "As4 2.09"}, "loewdin_charges_e": {"As4": 0.06, "As6": 0.06, "mean of all atoms": 0.06}, "homo_lumo_gap_eV": {"r²SCAN+rVV10": 3.47, "HSE06-D3(BJ)": 4.03}}]}, "structures": {"about": "Positions in Å of the reacting groups and the atoms that hold them, with the vacuum along +z. The slab is periodic in its plane, so two bonded atoms may be printed a cell apart. The minima and saddles are r²SCAN+rVV10's.", "the path's start": "As1 5.47 11.16 17.02; As2 9.21 3.73 17.05; As3 11.05 5.58 17.04; As4 6.49 6.46 17.07; As5 3.63 9.32 17.03; As6 8.31 8.29 17.08; As10 7.33 4.59 15.60; As11 4.61 7.42 15.70; As12 10.17 7.46 15.59; As14 7.36 10.15 15.69; In16 9.02 12.00 14.49; Ga18 5.75 2.79 14.39; In19 2.77 5.76 14.49; In20 8.82 5.95 13.95; Ga21 11.99 9.02 14.39; In22 5.93 8.83 13.98", "the surface after the step": "As1 5.20 11.32 16.88; As2 9.43 3.62 16.08; As3 11.15 5.38 16.87; As5 3.52 9.53 16.09; As10 7.27 4.44 15.79; As11 4.45 7.40 16.05; As12 10.28 7.53 15.97; As14 7.34 10.28 16.21; In16 8.69 0.03 14.46; Ga18 5.87 2.82 14.34; In19 2.81 5.89 14.47; In20 8.89 6.10 14.24; Ga21 11.76 8.71 14.33; In22 6.07 8.89 14.37"}, "run_times": ["relaxations with the learned potential PET-MAD and D3(BJ) (74 atoms): 20 s on 8 vCPUs (AMD EPYC).", "search for the step's paths with the learned potential PET-MAD and D3(BJ) (74 atoms): 620 s on 16 vCPUs (Intel Xeon).", "r²SCAN+rVV10 relaxation in our DFT code, with the learned potential PET-MAD choosing the steps, 7 runs (72 to 74 atoms): 65 to 409 s each on 16 vCPUs (AMD EPYC, Intel Xeon).", "r²SCAN+rVV10 single point in our DFT code, with a search for lower electronic states, 10 runs (72 to 74 atoms): 156 to 1,073 s each on 16 vCPUs (AMD EPYC, Intel Xeon).", "r²SCAN+rVV10 search for saddles and their ends in our DFT code, with the learned potential PET-MAD choosing the steps (74 atoms): 3,042 s on 16 vCPUs (AMD EPYC).", "r²SCAN+rVV10 relaxation of a molecule in our DFT code, with the learned potential PET-MAD choosing the steps (2 atoms): 21 s on 8 vCPUs (AMD EPYC).", "r²SCAN+rVV10 single point of a molecule in our DFT code, with a search for lower electronic states (2 atoms): 34 s on 8 vCPUs (AMD EPYC).", "rev-vdW-DF2 single point of a molecule in our DFT code, with a search for lower electronic states (2 atoms): 15 s on 8 vCPUs (AMD EPYC).", "RPBE single point of a molecule in our DFT code, with a search for lower electronic states (2 atoms): 13 s on 8 vCPUs (AMD EPYC).", "HSE06-D3(BJ) single point of a molecule in our DFT code, with a search for lower electronic states (2 atoms): 17 s on 8 vCPUs (AMD EPYC).", "rev-vdW-DF2 single point in our DFT code, with a search for lower electronic states, 2 runs (72 to 74 atoms): 101 to 164 s each on 16 vCPUs (AMD EPYC, Intel Xeon).", "RPBE single point in our DFT code, with a search for lower electronic states, 2 runs (72 to 74 atoms): 113 to 155 s each on 16 vCPUs (AMD EPYC).", "HSE06-D3(BJ) single point in our DFT code, with a search for lower electronic states, 2 runs (72 to 74 atoms): 22 to 27 s each on one H200.", "r²SCAN+rVV10 force constants by finite differences in our DFT code, 2 runs (72 to 74 atoms): 1,090 to 1,846 s each on 16 vCPUs (AMD EPYC).", "r²SCAN+rVV10 force constants by finite differences in our DFT code (2 atoms): 33 s on 8 vCPUs (AMD EPYC)."]}